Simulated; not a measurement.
{"formula": "Ti4Ir2Pt3", "space_group": "C2/m", "property": "Mössbauer parameters", "of": {"nucleus": "193Ir"}, "method": {"name": "r²SCAN", "program": "dft", "known_error": "These runs use the DFT code's usual PAW data, as the ground state did."}, "notes": ["The hyperfine field rests on the calculated magnetic order, leaves out its orbital and dipolar parts, which can be as large, and isn't given as a value. It has hardly been tested at this nucleus, and may be several times off.", "Spin–orbit coupling is left out, which can move the gradients at and beside Ir and Pt. In our tests it moved some heavy elements' by next to nothing, and Bi's in Bi₂Se₃ by over half.", "The gradients are those of the magnetic state, whose order, uneven filling of the orbitals or slight distortion can give a site a gradient or an asymmetry that the structure's symmetry forbids.", "The remaining notes are on the crystal's structure and ground state.", "r²SCAN can give a metal moments that are too large, or that the real one lacks, and can choose the wrong order."], "caution": "The crystal's structure or ground state is in some doubt; see the notes after the results.", "structure": {"cell": {"a": 8.537, "b": 3.934, "c": 8.35, "beta": 103.66}, "sites": [["Ti", "4i", 0.0207, 0, 0.3357], ["Ti", "4i", 0.3327, 0, 0.1108], ["Ir", "4i", 0.3303, 0, 0.7839], ["Pt", "2a", 0, 0, 0], ["Pt", "4i", 0.3367, 0, 0.4356]], "relaxed_in": "r²SCAN", "starting_structure": "a calculated one from the Alexandria database"}, "values": {"sites": {"Ir": {"isomer_shift_mm_per_s": 1.03, "quadrupole_splitting_mm_per_s": 2.09, "Vzz_1e21_V_per_m2": 13.1, "asymmetry": 0.46, "Vzz_axis": "at 48° to its shortest bond (to Ti)", "contact_hyperfine_field_T": null}}}, "ground_state": {"method": "r²SCAN", "program": "dft", "energy_above_hull_meV_per_atom": 72, "magnetic_order": "ferromagnetic", "kind_of_order_is_decided_in_this_method": false}, "notes_on_the_results": {"notes": ["The parameters are for atoms at rest. Velocities are for the γ ray of 73 keV. The splitting has the sign of eQVzz, for the ground level's tabulated quadrupole moment Q of +751 mb (Stone, IAEA, INDC(NDS)-0833, 2021).", "At Ir the calculation gives a contact hyperfine field of −15.2 T, counted as positive along the crystal's net spin moment.", "By Löwdin's projections in the DFT code, Ir's d orbitals hold 8.04 electrons, and dxy + dx²−y² − (dxz + dyz)/2 − dz² is −0.05, with z along the axis of Vzz. These counts move charge from anions to cations, so they compare only between sites with like neighbours, and to about 0.03 electron. A positive imbalance makes Vzz more positive, but uneven p orbitals, which aren't counted, often outweigh it.", "The isomer shift is against Ir metal, from the density at the nucleus by a straight line that is fitted to the measured shifts of 7 sites. So few sites make the known error itself unsure, and five of them are complex ions, which we calculated in salts of our own choice.", "The remaining notes are on the crystal's structure and ground state.", "The magnetic order is undecided, since the lowest states are too close to rank with confidence."]}, "run_times": {"this_property": ["r²SCAN single point with electric field gradients (9 atoms, 3,072 k-points, spin-polarised): 2.5 min on 16 vCPUs (Intel Xeon).", "r²SCAN single point with electric field gradients on a coarser k-mesh as a check (9 atoms, 1,440 k-points, spin-polarised): 2.7 min on 16 vCPUs (Intel Xeon).", "r²SCAN single point (9 atoms, 784 k-points, spin-polarised): 49 s on 16 vCPUs (Intel Xeon).", "Together these used 96 vCPU-minutes."]}}